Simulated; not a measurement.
{"what": "The passage of one Ni atom through monolayer 1H-MoSe₂ with a vacancy of one Mo and three of its Se neighbours (cut from the upper face).", "series": ["Metals through monolayer 1H-MoSe₂ with a vacancy of one Mo and three of its Se neighbours (cut from the upper face) (the metal changes)", "Ni through openings in monolayer 1H-MoSe₂ (the opening changes)"], "method": "Plane-wave PAW DFT in our DFT code, with a smooth cutoff about 480 eV, Gaussian smearing of 0.01 eV, a dipole correction and a search for lower electronic states at each minimum and top. Structures, and every value that names no other method, are from r²SCAN+rVV10 on Γ alone, at its own lattice constant. The values of HSE06+rVV10, rev-vdW-DF2, RPBE are single points at those structures, and not their own minima or saddles. HSE06's rVV10 has our DFT code's own fitted damping. RPBE has no dispersion. Each value under energies includes the change that r²SCAN+rVV10 gave on a Γ-centred 3×3 k-mesh. The periodic cell is neutral, with one guest, and the sheet free-standing, with no substrate, metal film or field. Energies are static, with no zero-point or thermal terms, and with collinear spin and no spin–orbit coupling.", "search": "The learned potential PET-MAD-S 1.6 proposed the structures: it dropped the atom on up to ten spots of each face (or of one, where they're alike) and put it at 16 random places in the sheet, all within 2.5 Å of the defect's middle. The minima and tops given here were then relaxed in r²SCAN+rVV10, with every atom free and the cell fixed, the tops by a climbing elastic band. The atom was also dropped into the widest channel, and straight over the potential's best landing, in r²SCAN+rVV10 itself. The path is the lowest over all those hops, which may be joined through copies by symmetry. Hops that looked far lower than the highest weren't climbed. No path was tried on which the atom stays behind in place of one of the sheet's, so a lower route may exist. The landings and the path were chosen on the coarser k-mesh. In choosing the deepest minimum, one more within 0.15 eV of the lowest was also compared on the finer one.", "lab_check": "The barriers are unchecked, as we found no measured one for a metal's passage through a known opening. Against related measurements, mostly on supported sheets or bulk crystals, r²SCAN+rVV10 missed two of our marks. Taking a top under the free atom's energy plus 0.3 eV as passable, it gave 4 of 5 reported outcomes (3 of them inferred with DFT's help), but not the only one that was blocked, Au at bilayer silica. For K on graphene it gave a binding 46% (0.46 eV) stronger, and a height just over 7% lower, than those on graphite, against marks of 25% and 7%. It met our marks on 6 bond lengths in graphene's holes (1.2% off on average; 4 are EXAFS fits of N-doped carbon powders) and on adatoms' sites and magnetism (5 of 6 right, but not Co's site).", "known_errors": "The search can miss a lower path or minimum. A second one, with other random starts and twice the effort, moved 5 of 58 random cases' barriers by over 0.1 eV: one down by 0.4 eV (53%), and four up by 8 to 14%. Another learned potential led DFT to a barrier over 0.1 eV lower in 2 of 27 (by 4 to 5%), and to such a deeper minimum in 1 of 28 (by 7% of its binding). Cells about twice as large moved 10 barriers by 0.05 eV on average (1.5% of their mean, but 45% of the smallest), and their binding energies by up to 7%, though the cases that depend most on the k-mesh weren't among them. In 4 cases VASP, on the same structures, differed by up to 0.02 eV in the barrier (at most 8%) and up to 0.13 eV in the binding energy (29% of that one).", "definitions": "A minimum counts if the guest has pulled none of the sheet's atoms from its place and lies within 3.3 Å of the defect's axis, or else only where no other was found. A landing is the lowest such one that an atom dropped from that side relaxed into, which can lie within the sheet, or at which the proposed paths stopped at over 2.2 Å from the middle on that side, if the way from there has the same top. A barrier is the path's top over that landing, so it leaves out the energy to get away again afterwards. The binding energy is the free atom's and the empty sheet's, less that of the deepest minimum that counts, which needn't lie on the path. A height is over the sheet's middle plane, as that lies about the atom. The solid metal is fcc Ni.", "doubts": ["Some of these results are doubtful; see the notes after them."], "empty_sheet": {"cell": "Mo26Se51", "unstrained_lattice_constant_A": 3.304, "faces_are_alike": false, "widest_straight_channel_radius_to_the_nuclei_A": 1.8, "cell_moment_muB": {"r²SCAN+rVV10": 0.0, "HSE06+rVV10": 0.0, "rev-vdW-DF2": 0.0, "RPBE": 0.0}, "highest_filled_and_lowest_empty_level_from_the_upper_vacuum_eV": {"r²SCAN+rVV10": [-5.38, -4.5], "HSE06+rVV10": [-5.7, -4.41]}, "about": "This is the lowest form that was found from starts near the plain cut. One whose atoms have hopped to other sites could be lower.", "largest_move_as_the_opening_relaxed_A": 2.61, "rebuilt": "Its lowest form that was found, which is used here, has moved one Se from a height of -1.7 to 0.9 Å."}, "free_atom_moment_muB": {"r²SCAN+rVV10": 2.0, "HSE06+rVV10": 2.0, "rev-vdW-DF2": 2.0, "RPBE": 2.0}, "outcome": "In r²SCAN+rVV10 the cell's moment is 0 μB at the upper landing and 2 at the top, so the barrier assumes that the spin changes freely on the way. In r²SCAN+rVV10 the opening holds the atom 2.2 eV more tightly than the perfect sheet does, so getting away costs more than passing.", "energies": {"barrier_from_above_eV": {"r²SCAN+rVV10": 0.05, "HSE06+rVV10": 0.02, "rev-vdW-DF2": 0.12, "RPBE": 0.08}, "barrier_from_below_eV": {"r²SCAN+rVV10": 0.1, "HSE06+rVV10": 0.08, "rev-vdW-DF2": 0.07, "RPBE": 0.09}, "binding_energy_eV": {"r²SCAN+rVV10": 5.09, "HSE06+rVV10": 4.22, "rev-vdW-DF2": 5.1, "RPBE": 4.45}, "top_over_the_free_atom_eV": {"r²SCAN+rVV10": -4.99, "HSE06+rVV10": -4.14, "rev-vdW-DF2": -5.03, "RPBE": -4.36}, "deepest_minimum_over_the_solid_metal_eV": {"r²SCAN+rVV10": -0.24}, "top_over_the_solid_metal_eV": {"r²SCAN+rVV10": -0.14}, "deepest_minimum_over_an_adatom_on_the_perfect_sheet_eV": {"r²SCAN+rVV10": -2.25, "HSE06+rVV10": -2.25, "rev-vdW-DF2": -2.09, "RPBE": -2.19}, "top_over_an_adatom_on_the_perfect_sheet_eV": {"r²SCAN+rVV10": -2.14, "HSE06+rVV10": -2.17, "rev-vdW-DF2": -2.02, "RPBE": -2.1}}, "agreement": {"barrier_from_above": "The 4 functionals span 0.10 eV, and agree on the sign.", "binding_energy": "The 4 functionals span 0.88 eV (17% of r²SCAN+rVV10's value), and agree on the sign.", "top_over_the_free_atom": "The 4 functionals span 0.89 eV (18% of r²SCAN+rVV10's value), and agree on the sign."}, "landing_from_above": {"height_A": -0.02, "nearest_neighbours_A": {"Se": [2.25, 2.3, 2.33], "Mo": [2.68, 2.88]}, "guest_hirshfeld_moment_muB": 0.22, "guest_bader_charge_e": 0.18, "largest_move_of_a_sheet_atom_A": 0.59, "cell_moment_muB": {"r²SCAN+rVV10": 0.0, "HSE06+rVV10": 0.0, "rev-vdW-DF2": 0.0, "RPBE": 0.0}, "highest_filled_and_lowest_empty_level_from_the_upper_vacuum_eV": {"r²SCAN+rVV10": [-5.29, -4.86], "HSE06+rVV10": [-5.59, -4.76]}}, "landing_from_below": {"height_A": -0.43, "nearest_neighbours_A": {"Se": [2.25, 2.26, 2.34], "Mo": [2.76, 2.82]}, "guest_hirshfeld_moment_muB": 0.27, "guest_bader_charge_e": 0.16, "largest_move_of_a_sheet_atom_A": 0.6, "cell_moment_muB": {"r²SCAN+rVV10": 2.0, "HSE06+rVV10": 2.0, "rev-vdW-DF2": 2.0, "RPBE": 2.0}, "highest_filled_and_lowest_empty_level_from_the_upper_vacuum_eV": {"r²SCAN+rVV10": [-5.33, -4.94], "HSE06+rVV10": [-5.64, -4.85]}}, "top_of_the_path": {"height_A": -0.15, "nearest_neighbours_A": {"Se": [2.25, 2.28, 2.34], "Mo": [2.78, 2.88]}, "guest_hirshfeld_moment_muB": 0.3, "guest_bader_charge_e": 0.18, "largest_move_of_a_sheet_atom_A": 0.63, "cell_moment_muB": {"r²SCAN+rVV10": 2.0, "HSE06+rVV10": 0.0, "rev-vdW-DF2": 0.0, "RPBE": 0.0}, "highest_filled_and_lowest_empty_level_from_the_upper_vacuum_eV": {"r²SCAN+rVV10": [-5.31, -4.93], "HSE06+rVV10": [-5.73, -4.82]}, "energy_of_bending_the_sheet_alone_eV": 0.6}, "path": {"about": "From above to below, in r²SCAN+rVV10, without the finer mesh. Energies count from the landing from above, and the images' include the smearing's entropy.", "steps": [{"minimum_eV": 0.0, "height_A": -0.02, "nearest_neighbours_A": {"Se": [2.25, 2.3, 2.33], "Mo": [2.68, 2.88]}}, {"hop": "climbed", "top_eV": 0.05, "images_height_A": [-0.02, -0.07, -0.15, -0.27, -0.43], "images_eV": [0.0, 0.02, 0.05, 0.0, -0.05], "images_cell_moment_muB": [0.0, 0.0, 2.0, 2.0, 2.0]}, {"minimum_eV": -0.05, "height_A": -0.43, "nearest_neighbours_A": {"Se": [2.25, 2.26, 2.34], "Mo": [2.76, 2.82]}}], "crosses_this_far_from_the_axis_A": 0.7}, "structures": {"about": "Cartesian positions in Å, from r²SCAN+rVV10, of the guest and of 24 of the sheet's atoms about its way.", "cell": [[14.866, 8.583, 0.0], [-14.866, 8.583, 0.0], [0.0, 0.0, 17.0]], "empty": ["Mo 3.38 0.04 -0.09", "Se 4.93 -0.96 1.61", "Se 4.98 -0.91 -1.74", "Se -3.30 1.85 1.64", "Se -3.29 1.95 -1.73", "Se 1.49 -0.78 -1.33", "Mo -1.69 2.83 -0.02", "Se 0.00 1.38 0.90", "Se -1.67 4.69 1.64", "Se -1.63 4.73 -1.67", "Mo 1.69 2.83 -0.02", "Se 3.30 1.85 1.64", "Se 3.29 1.95 -1.73", "Se 1.67 4.68 1.64", "Se 1.63 4.73 -1.67", "Mo -1.67 -2.89 -0.21", "Se 0.00 -3.60 1.54", "Se 0.00 -3.84 -1.81", "Mo 1.67 -2.88 -0.21", "Se 3.24 -3.75 1.56", "Se 3.32 -3.85 -1.78", "Se -3.24 -3.75 1.56", "Mo -3.38 0.04 -0.09", "Se -1.49 -0.77 -1.32"], "landing_from_above": ["Ni 0.44 -0.49 -0.04", "Mo 3.28 -0.05 -0.18", "Se 4.86 -0.97 1.56", "Se 5.00 -0.93 -1.78", "Se -3.32 1.85 1.67", "Se -3.28 1.96 -1.69", "Se 1.71 -0.95 -1.84", "Mo -1.70 2.81 0.03", "Se -0.01 1.41 1.17", "Se -1.68 4.69 1.68", "Se -1.63 4.71 -1.64", "Mo 1.63 2.82 0.00", "Se 3.26 1.77 1.60", "Se 3.23 1.94 -1.72", "Se 1.66 4.67 1.67", "Se 1.60 4.72 -1.66", "Mo -1.64 -2.81 -0.20", "Se 0.03 -3.54 1.51", "Se 0.01 -3.83 -1.82", "Mo 1.71 -2.84 -0.26", "Se 3.24 -3.72 1.53", "Se 3.35 -3.88 -1.81", "Se -3.21 -3.70 1.56", "Mo -3.34 0.05 -0.06", "Se -1.43 -0.71 -1.42"], "landing_from_below": ["Ni 0.51 0.29 -0.33", "Mo 3.31 -0.04 -0.17", "Se 4.88 -0.96 1.56", "Se 5.00 -0.92 -1.78", "Se -3.32 1.85 1.67", "Se -3.26 1.94 -1.69", "Se 1.69 -0.89 -1.84", "Mo -1.66 2.79 0.04", "Se -0.01 1.57 1.46", "Se -1.67 4.69 1.67", "Se -1.62 4.68 -1.65", "Mo 1.61 2.80 0.02", "Se 3.28 1.80 1.59", "Se 3.25 1.94 -1.72", "Se 1.66 4.68 1.67", "Se 1.60 4.69 -1.66", "Mo -1.62 -2.84 -0.17", "Se 0.03 -3.61 1.53", "Se 0.00 -3.83 -1.81", "Mo 1.65 -2.82 -0.23", "Se 3.23 -3.71 1.53", "Se 3.30 -3.84 -1.79", "Se -3.22 -3.73 1.57", "Mo -3.35 0.05 -0.05", "Se -1.38 -0.67 -1.30"], "top_of_the_path": ["Ni 0.53 -0.19 -0.13", "Mo 3.31 -0.07 -0.18", "Se 4.88 -0.97 1.56", "Se 5.01 -0.93 -1.79", "Se -3.32 1.85 1.67", "Se -3.28 1.95 -1.69", "Se 1.73 -0.94 -1.88", "Mo -1.69 2.80 0.03", "Se -0.01 1.48 1.32", "Se -1.68 4.68 1.67", "Se -1.63 4.70 -1.64", "Mo 1.62 2.81 0.02", "Se 3.27 1.77 1.60", "Se 3.24 1.94 -1.71", "Se 1.65 4.68 1.68", "Se 1.60 4.70 -1.65", "Mo -1.65 -2.82 -0.19", "Se 0.03 -3.56 1.51", "Se 0.00 -3.81 -1.82", "Mo 1.70 -2.82 -0.26", "Se 3.24 -3.71 1.52", "Se 3.34 -3.86 -1.81", "Se -3.22 -3.72 1.57", "Mo -3.34 0.05 -0.05", "Se -1.39 -0.69 -1.36"]}, "notes_on_the_results": {"doubts": ["The top is a crossing of two electronic states, and not a smooth saddle. Other functionals would put that crossing elsewhere, so their single points there are probably too low."]}, "run_times": ["relaxation with r²SCAN+rVV10 in our DFT code (3 atoms): 7 s on 8 vCPUs (AMD EPYC).", "starting structures, relaxed by the learned potential PET-MAD-S 1.6 (77 atoms): 65 s on 4 vCPUs (AMD EPYC).", "r²SCAN+rVV10 relaxations in our DFT code, with searches for lower electronic states, 33 runs (77 to 78 atoms): 201 to 3,022 s each on 16 vCPUs (AMD EPYC, Intel Xeon).", "a search for resting places and paths, by the learned potential PET-MAD-S 1.6 (78 atoms): 321 s on 8 vCPUs (AMD EPYC).", "r²SCAN+rVV10 climbing elastic band in our DFT code, with a search for lower electronic states at its top (78 atoms): 4,104 s on 16 vCPUs (Intel Xeon).", "single points in our DFT code, with searches for lower electronic states, by r²SCAN+rVV10, rev-vdW-DF2, RPBE, 6 runs (1 to 78 atoms): 107 to 4,130 s each on 16 vCPUs (AMD EPYC, Intel Xeon).", "HSE06+rVV10 single point in our DFT code, started from r²SCAN+rVV10's, with searches for lower electronic states, 2 runs (78 atoms): 135 to 158 s each on one H100.", "HSE06+rVV10 single point in our DFT code, started from r²SCAN+rVV10's, with searches for lower electronic states, 3 runs (1 to 78 atoms): 30 to 151 s each on one H200.", "single points in our DFT code, with searches for lower electronic states, by r²SCAN+rVV10 (77 atoms): 965 s on 16 vCPUs (Intel Xeon).", "r²SCAN+rVV10 relaxation of the solid metal in our DFT code (1 atoms): 8 s on 8 vCPUs (AMD EPYC)."]}